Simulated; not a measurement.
{"formula": "La8RuRh2Ir", "space_group": "P2/m", "property": "Mössbauer parameters", "of": {"nucleus": "99Ru"}, "method": {"name": "r²SCAN", "program": "dft", "known_error": "In our tests its isomer shifts missed 11 measured ones by 0.06 mm/s on average, of a range of 1.9."}, "notes": ["The parameters are for atoms at rest. Velocities are for the γ ray of 89.4 keV. The coupling is eQVzz, for the excited level's tabulated quadrupole moment Q of +231 mb (Stone, IAEA, INDC(NDS)-0833, 2021).", "The isomer shift is against Ru metal, from the density at the nucleus by a straight line that is fitted to the measured shifts of 11 sites. Four of those are complex ions, which we calculated in salts of our own choice. We haven't compared this nucleus's calculated couplings with measured ones.", "Spin–orbit coupling is left out, which can move the gradients at and beside Ir. In our tests it moved some heavy elements' by next to nothing, and Bi's in Bi₂Se₃ by over half."], "values": {"sites": {"Ru": {"isomer_shift_mm_per_s": 0.42, "quadrupole_coupling_mm_per_s": 0.22, "Vzz_1e21_V_per_m2": 2.79, "asymmetry": 0.29, "Vzz_axis": "along b"}}}, "structure": {"cell": {"a": 6.762, "b": 8.583, "c": 6.801, "beta": 90.48}, "sites": [["La", "2m", 0.276, 0, 0.3257], ["La", "2n", 0.2799, 0.5, 0.3282], ["La", "4o", 0.2155, 0.2468, 0.8277], ["Ru", "1a", 0, 0, 0], ["Rh", "2l", 0.5, 0.2499, 0.5], ["Ir", "1b", 0, 0.5, 0]], "relaxed_in": "r²SCAN", "starting_structure": "a calculated one from the Alexandria database"}, "ground_state": {"method": "r²SCAN", "program": "dft", "energy_above_hull_meV_per_atom": 18, "magnetic_order": "none"}, "notes_on_the_results": {"notes": ["By Löwdin's projections, Ru's d orbitals hold 7.58 electrons, and dxy + dx²−y² − (dxz + dyz)/2 − dz² is −0.03, with z along the axis of Vzz. These counts move charge from anions to cations, so they compare only between sites with like neighbours, and to about 0.03 electron. A positive imbalance makes Vzz more positive, but uneven p orbitals, which aren't counted, often outweigh it."]}, "run_times": {"this_property": ["r²SCAN single point with electric field gradients, 2 runs (12 atoms): 19 s (216 k-points) and 31 s (490 k-points) on 16 vCPUs (AMD EPYC).", "r²SCAN single point (12 atoms, 216 k-points): 34 s on 16 vCPUs (AMD EPYC).", "Together these used 22 vCPU-minutes."]}}